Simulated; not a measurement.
{"formula": "AgF", "space_group": "Pmmn", "property": "band gap", "method": {"name": "HSE06, without phonons or spin–orbit coupling, but for the values that name the coupling", "program": "dft", "known_error": "In our tests on 80 compounds of Cu or Ag, HSE06 missed the measured gap by 0.35 eV on average, and was usually too narrow."}, "notes": ["The change that spin–orbit coupling makes to the gap is from HSE06 made self-consistent with it.", "Coordinates of k are in the reciprocal axes of the conventional cell.", "The remaining notes are on the crystal's structure and ground state.", "r²SCAN puts Cu's and Ag's filled d levels too high, so such a compound's gap is typically 1 to 2 eV too narrow, and can close."], "values": {"band_gap_eV": 1.02, "gap_type": "indirect", "valence_top_at": "zone-boundary point k = (0.5, 0, 0)", "conduction_bottom_at": "Γ", "least_direct_gap_eV": 2.3, "least_direct_gap_at": "Γ", "band_gap_with_spin_orbit_eV": 0.98, "least_direct_gap_with_spin_orbit_eV": 2.21}, "measured": ["Measured on AgF (phase not stated): band gap 2.8 eV (single crystal, indirect).", "Measured on AgF (Fm-3m): band gap 2.8 eV (4.8 K).", "Measured on AgF (Fm-3m): smallest direct gap 4.63 eV (single crystal, direct transition at zone centre)."], "structure": {"origin_choice": 2, "cell": {"a": 3.189, "b": 14.576, "c": 3.692}, "sites": [["Ag", "2a", 0.25, 0.25, 0.0314], ["Ag", "4e", 0.25, 0.589, 0.2608], ["F", "2b", 0.25, 0.75, 0.4839], ["F", "4e", 0.25, 0.0799, 0.2394]], "relaxed_in": "r²SCAN", "starting_structure": "a calculated one from the Alexandria database"}, "ground_state": {"method": "r²SCAN", "program": "dft", "energy_above_hull_meV_per_atom": 14, "band_gap_eV": 0.0, "magnetic_order": "none"}, "notes_on_the_results": {"notes": ["The structure was relaxed as a metal's, since r²SCAN leaves it no gap.", "The remaining notes are on the crystal's structure and ground state.", "The crystal lies 14 meV per atom above another structure of this formula, one from our own calculations in space group P6_3/mmc."]}, "run_times": {"this_property": ["HSE06 single point with band energies, 2 runs (12 atoms, bands at 5 k-points): 21 s (98 k-points) and 22 s (70 k-points) on 16 vCPUs (AMD EPYC).", "r²SCAN+SOC single point with band energies (12 atoms, 168 k-points, with a search for the band edges over many further k-points): 19 s on 16 vCPUs (AMD EPYC).", "HSE06+SOC single point with band energies (12 atoms, 70 k-points, bands at 2 k-points): 66 s on 32 vCPUs (Intel Xeon).", "Together these used 52 vCPU-minutes."]}}